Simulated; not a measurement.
{"formula": "NiSeO3", "space_group": "Pnma", "property": "surface energy and band edges", "of": {"face": "(0 0 1)", "termination": "O, with 2 O at 0.18 Å beneath it as cut"}, "method": {"name": "r²SCAN+U (U = 2.4 eV on Ni) on a slab, with HSE06 for the band edges that are marked so", "program": "dft", "known_error": "Magnets with a gap are untested, and on ten faces of other crystals ionisation energies were on average 0.8 eV too low in r²SCAN and 0.4 eV off in HSE06, and up to 1.7 and 1.1 too low. No slab in those tests had a U."}, "notes": ["The slab was started in the crystal's magnetic order, and no other was tried at the face.", "The band edges are the crystal's own, and leave out the face's states in the gap.", "The moments are sizes, for each element's outermost atoms, however deep those lie. Each is within a sphere whose radius is about 0.4 of its atom's shortest bond, so a change in that bond at the face changes the value by that alone.", "The cut breaks 9.0 Ni–O (2.16 Å) and 4.5 Se–O (1.72 Å) bonds per nm², for the two new faces together.", "With a U, the d or f electrons at a face may have several states, and no other was sought.", "The slab is bare and stoichiometric. A learned potential (PET-OMat) chose its cut and starting positions, from which r²SCAN+U relaxed it, with its middle held. A reconstruction may have been missed.", "The remaining notes are on the crystal's structure and ground state.", "A real form can lie above another if it is made at high pressure or temperature. DFT can also misrank two forms, as r²SCAN puts rutile above anatase, and hcp Co above bcc.", "In our tests on oxides of divalent Mn or Ni, the gap in r²SCAN with a U was mostly too narrow, by up to 1.8 eV.", "r²SCAN+U can choose the wrong magnetic order, or give one to a crystal that really has none."], "structure": {"cell": {"a": 5.903, "b": 7.548, "c": 4.949}, "sites": [["Ni", "4a", 0, 0, 0], ["Se", "4c", 0.0212, 0.25, 0.4805], ["O", "4c", 0.0719, 0.25, 0.8237], ["O", "8d", 0.183, 0.0753, 0.361]], "relaxed_in": "r²SCAN+U (U = 2.4 eV on Ni)", "starting_structure": "a calculated one from the Materials Project", "slab": {"atoms": 100, "thickness_A": 24.7, "surface_cell": {"a": 5.9, "b": 7.55, "gamma": 90.0}}}, "values": {"surface_energy_J_per_m2": 0.41, "ionisation_energy_eV": 6.6, "electron_affinity_eV": 3.23, "ionisation_energy_hse06_eV": 7.13, "electron_affinity_hse06_eV": 2.71, "gap_at_face_eV": 3.11, "empty_surface_states_below_conduction_bottom_eV": 0.27, "tensile_surface_stress_averaged_over_directions_N_per_m": 0.0, "outer_atoms_move_out_from_slab_middle_A": {"O": -0.13}, "moment_within_spheres_of_topmost_atoms_μB": {"Ni": 1.64}, "their_moment_within_spheres_in_the_crystal_μB": {"Ni": 1.71}}, "ground_state": {"method": "r²SCAN+U", "program": "dft", "energy_above_hull_meV_per_atom": 17, "magnetic_order": "antiferromagnetic"}, "notes_on_the_results": {"notes": ["Relaxing forms new Se–O bonds of 1.72 Å in place of severed ones.", "The remaining notes are on the crystal's structure and ground state.", "The crystal lies 17 meV per atom above another structure of this formula, one from the Materials Project in space group C2/c."]}, "run_times": {"this_property": ["The learned potential PET-OMat, first guess at the structure, which DFT may not use (20 atoms): 10 s on 4 vCPUs (AMD EPYC).", "The learned potential PET-OMat, screening and relaxations of candidate slabs, 4 runs: from 1.7 min (at most 192 atoms, 1 face) to 5.0 min (at most 96 atoms, 11 faces) on 16 vCPUs (AMD EPYC), summing to 11 min.", "r²SCAN+U relaxation in a fixed cell (60 atoms, 9 k-points, spin-polarised, cell with vacuum, 5 steps): 79 s on 16 vCPUs (AMD EPYC).", "r²SCAN+U single point, 2 runs (spin-polarised): 33 s (20 atoms, 60 k-points) and 3.9 min (60 atoms, 12 k-points, cell with vacuum) on 4 vCPUs (Intel Xeon).", "r²SCAN+U relaxation in a fixed cell, 5 runs (spin-polarised, cell with vacuum): from 46 s (40 atoms, 12 k-points, 6 steps) to 2.7 min (100 atoms, 9 k-points, 7 steps) on 16 vCPUs (AMD EPYC), summing to 8.5 min.", "r²SCAN+U single point, 10 runs (spin-polarised): from 12 s (20 atoms, 90 k-points) to 4.0 min (100 atoms, 15 k-points, cell with vacuum) on 16 vCPUs, summing to 12 min.", "r²SCAN+U single point with band energies, 3 runs (spin-polarised, cell with vacuum): from 2.7 min (60 atoms, 15 k-points, bands at 29 k-points) to 6.7 min (100 atoms, 15 k-points, bands at 22 k-points) on 16 vCPUs (AMD EPYC), summing to 14 min.", "r²SCAN+U single point with band energies, 2 runs (20 atoms, bands at 1 k-point, spin-polarised): 18 s (24 k-points) and 24 s (54 k-points) on 4 vCPUs (AMD EPYC).", "HSE06 single point with band energies (20 atoms, 24 k-points, bands at 3 k-points, spin-polarised): 46 s on 16 vCPUs (AMD EPYC).", "HSE06 single point, 3 runs (6 k-points, spin-polarised, cell with vacuum): from 2.1 min (40 atoms) to 5.6 min (60 atoms) on 16 vCPUs (AMD EPYC), summing to 12 min.", "Together these used 16 vCPU-hours.", "These runs were for 3 cuts of its faces together."]}}